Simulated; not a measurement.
{"formula": "K2S", "space_group": "Fm-3m", "property": "the cohesive energy, and the share of it that comes from correlation", "method": {"name": "AFQMC on cohesion, starting from the crystal as relaxed in r²SCAN+rVV10", "program": "Our DFT code; VASP 6.6.1", "as_run": ["Our DFT code calculated the energy by auxiliary-field quantum Monte Carlo (AFQMC) for the structure that r²SCAN+rVV10 relaxed, in a supercell of 12 atoms at one k-point, with a basis made from PBEsol's orbitals. VASP carried it to the infinite crystal by the random-phase approximation (RPA) on Hartree–Fock orbitals."], "by_quantity": ["cohesive energy: AFQMC"], "in_general": "Auxiliary-field quantum Monte Carlo (AFQMC), without a constraint, in a supercell of up to 168 electrons, carried to the infinite crystal by Hartree–Fock and the random-phase approximation (RPA). It leaves out vibrations and spin–orbit coupling. Our DFT code does the random walk, with harder atomic datasets than a ground state's, at their own cutoff. VASP gives Hartree–Fock and the RPA. Our own scripts choose the supercells, extrapolate in the basis and the k-mesh, and add the parts.", "caveats": ["The error is judged from tests against measurements, the walk's noise and the supercell's shape."]}, "notes": ["Our DFT code calculated the energy by auxiliary-field quantum Monte Carlo (AFQMC) for the structure that r²SCAN+rVV10 relaxed, in a supercell of 12 atoms at one k-point, with a basis made from PBEsol's orbitals. VASP carried it to the infinite crystal by the random-phase approximation (RPA) on Hartree–Fock orbitals.", "The error is judged from tests against measurements, the walk's noise and the supercell's shape. Much of it cancels between two forms of one formula, whose corrections have differed by about 0.02 eV per atom in our runs. The walk had 260 orbitals, and was carried to a complete basis by walking with more for each electron in a cell of 3 atoms."], "caution": "Some of these results are doubtful; see the notes after them.", "values": {"cohesive_energy_by_AFQMC_in_eV_per_atom": 2.84, "correction_by_AFQMC_to_the_cohesive_energy_in_eV_per_atom": -0.07, "share_of_the_cohesive_energy_that_comes_from_correlation_in_%": 35}, "structure": {"cell": {"a": 7.358}, "sites": [["K", "8c", 0.25, 0.25, 0.25], ["S", "4a", 0, 0, 0]], "relaxed_in": "r²SCAN+rVV10", "starting_structure": "a measured one from the Crystallography Open Database"}, "notes_on_the_results": {"notes": ["Cohesive energy by AFQMC: 2.84 ± 0.06 eV per atom, from free atoms that are calculated in the same way, without zero-point motion.", "r²SCAN+rVV10 itself gives 2.91 eV per atom, so the correction by AFQMC is −0.07 ± 0.06.", "That correction is under twice its error, so it doesn't quite settle whether the two methods disagree.", "On the same structure, Hartree–Fock gives 1.84 eV per atom, and with the RPA's correlation on its orbitals it gives 2.66. The walk adds 0.18 to that, since the RPA overstates the free atoms' correlation more than the crystal's. So correlation gives 35 ± 1% of the cohesive energy."], "on_the_method": {"uncertainty_of_the_calculation": {"cohesive energy": "0.06 eV per atom"}}}, "run_times": {"this_calculation": ["Our DFT code, PBEsol ground state (3 atoms, 36 k-points): 1 s on 4 vCPUs (AMD EPYC).", "Our DFT code, free-projection AFQMC energy with its PBEsol orbitals (12 atoms, 1 k-point, 80 correlated electrons, 260 orbitals, statistical error of 0.7 meV per atom): 9.7 min on 32 vCPUs (AMD EPYC).", "Our DFT code, free-projection AFQMC energy with its PBEsol orbitals, 3 runs (3 atoms, 1 k-point, 20 correlated electrons): from 29 s (65 orbitals, statistical error of 1.1 meV per atom) to 5.1 min (230 orbitals, statistical error of 1.3 meV per atom) on 16 vCPUs (AMD EPYC), summing to 6.9 min."]}}